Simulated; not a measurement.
{"material": "amorphous SiO₂/largely crystalline HfO₂ with an oxide layer of 75% Mg and 25% W", "family": "dipole layers between amorphous silica and largely crystalline hafnia", "design": {"dopant": "Mg", "codopant": "W", "share": 25}, "added_cations_1e14_per_cm2": {"Mg": 5.44, "W": 1.81}, "method": "Learned potentials made this structure. NEP89 quenched the two films, and PET-MAD relaxed them, and then, with every mass set to 25 u, melted the middle of the stack at 5000 K, held it at 3200 K for 4.5 ps, cooled it to 1400 K in 9 ps and then to 100 K, and relaxed it. r²SCAN at 500 eV (PAW, Γ point, dipole correction) then relaxed it for up to 12 steps, towards 0.12 eV/Å. Atoms tagged 0 stayed where the potentials put them, and those tagged 2 moved as one body. The undoped stacks' and crystalline oxides' values were calculated beforehand in the DFT code, with the same PAW files. A threshold shift is the vacuum step of a blank, which is the same stack with a layer of HfO₂, less this stack's.", "check_against_measurements": "This method missed its check: for six elements, differences between mean shifts were 0.32 V off, where 0.25 was allowed and predicting no change gives 0.44. That supports a large change's direction, and not its size. The other quantities are unchecked. No measured shift was compared for W.", "limits": "There is no silicon channel, gate metal or fixed charge, and the layer was put at the interface by hand. The potentials have no explicit long-range electrostatics. PET-MAD's energies favour large dipoles more than r²SCAN's do, so it probably exaggerates differences between layers. The slab's free faces can set its gap. The melt's height is fixed by an assumed volume for each oxide, which the added thickness mostly repeats.", "note": "This is one small glass. Its step scatters from glass to glass by 0.6 to 1.2 V, depending on the layer, so only the mean of many is a prediction. A state's shares are as the DFT code divides it among the atoms, and another division would give other shares.", "zero_of_the_shifts": "The blank only adds HfO₂ to HfO₂, which should shift nothing, yet its vacuum step lies 0.26 ± 0.05 V from that of the stack with no layer, for an unknown cause. So the zero of these shifts is unsure by about that much, and those from the blank were mostly more negative than the measured ones. This layer's mean shift is negative from the blank and positive from the stack with no layer, so the calculation doesn't show which way it moves a threshold.", "threshold_shift_of_all_cells_V": {"mean": -0.252, "standard_error": 0.067, "cells": 127, "mean_from_the_stack_with_no_layer": 0.016}, "r2SCAN": {"vacuum_step_hafnia_less_silica_eV": -0.476, "slab_gap_eV": 3.265, "highest_filled_state_shares": {"O": 0.95, "Si": 0.0, "Hf": 0.05, "Mg": 0.0, "W": 0.0}, "lowest_empty_state_shares": {"O": 0.41, "Si": 0.01, "Hf": 0.05, "Mg": 0.01, "W": 0.52}, "threshold_shift_V": -0.906, "largest_force_left_eV_per_angstrom": 0.105, "dopants": {"Mg": {"effective_coordination_number": 4.14, "oxygen_bond_angstrom": 2.003, "share_of_its_oxygens_on_Si": 0.55, "share_of_its_oxygens_on_Hf": 0.5}, "W": {"effective_coordination_number": 4.22, "oxygen_bond_angstrom": 1.805, "share_of_its_oxygens_on_Si": 0.11, "share_of_its_oxygens_on_Hf": 0.56}}, "Si_O_Si_bridges": 43, "oxygens_on_one_Si": 10, "O_O_bonds": 0}, "structure_from_the_learned_potentials": {"cell_angstrom": [10.5, 10.5, 29.0], "elements": "O O O O O O O O Si O Si O O O Si O Si O O Si O Si O O Si Si Si O O O Si O O O Si O Si O O O Si O O O O O O O O Si Si Si Si O Si O O O O Si O O Si O Si O Si O O O Si Si Hf O O Hf Hf O O O O Hf O O O O O Hf O Hf O O O O Hf O O Hf O Hf O Hf O O O O O O Hf O O O O Hf Hf Hf O Hf O O Hf O O O Hf O Hf O O O Hf Hf O O Hf O Hf O O O Hf O Hf O O Mg O O Mg Mg Mg O O O W Mg W O Mg O O O O O", "tags": "00101010110110110010100000011110010101010110100010100010111100111010101121212222121221211112112121121212221122221211212211212212212211211112121111111111111111111111", "positions_angstrom": [[5.346, 7.885, 5.65], [6.791, 5.822, 6.05], [7.927, 10.152, 10.511], [0.037, 2.566, 6.866], [7.435, 7.116, 12.21], [3.437, 4.273, 8.285], [7.405, 3.588, 12.604], [1.665, 0.792, 5.898], [3.519, 8.537, 11.387], [7.007, 2.161, 10.275], [1.586, 2.216, 6.66], [7.404, 4.804, 10.174], [0.704, 0.689, 12.122], [2.336, 8.826, 7.396], [8.006, 1.036, 9.614], [10.33, 3.202, 11.846], [7.77, 0.373, 6.498], [4.191, 5.452, 6.026], [5.296, 4.061, 11.185], [1.474, 7.513, 7.872], [4.923, 2.168, 12.965], [8.383, 5.905, 6.32], [7.542, 0.557, 8.094], [5.347, 9.317, 7.846], [9.937, 8.491, 6.11], [5.214, 8.133, 8.961], [2.143, 9.734, 6.035], [1.585, 3.518, 9.846], [4.741, 7.736, 12.174], [3.835, 8.353, 9.813], [10.023, 1.6, 11.634], [5.153, 6.782, 8.045], [8.458, 3.424, 8.185], [2.995, 3.89, 12.455], [2.932, 2.97, 9.1], [3.473, 10.02, 11.953], [5.375, 6.476, 6.448], [6.507, 9.624, 12.487], [8.534, 5.994, 7.945], [2.054, 7.912, 11.821], [9.028, 3.075, 6.687], [8.653, 1.131, 12.516], [9.94, 4.918, 9.819], [8.937, 9.77, 6.199], [9.959, 7.515, 11.121], [9.098, 7.178, 5.573], [3.725, 9.862, 5.594], [1.899, 6.135, 7.093], [9.538, 1.5, 10.031], [8.52, 4.809, 9.055], [6.251, 8.094, 11.727], [2.922, 4.879, 6.854], [5.168, 9.394, 6.218], [10.449, 7.977, 7.564], [8.08, 10.186, 12.126], [0.84, 8.941, 5.331], [6.342, 8.111, 10.11], [8.386, 0.618, 17.994], [9.003, 9.064, 12.849], [0.518, 4.201, 10.783], [6.382, 10.398, 5.784], [2.355, 1.893, 8.046], [9.046, 7.477, 12.478], [3.771, 2.313, 10.323], [4.144, 3.086, 11.768], [8.192, 1.866, 5.99], [3.85, 0.63, 15.917], [2.261, 3.598, 6.062], [1.498, 7.142, 9.432], [8.988, 4.465, 5.835], [0.975, 7.044, 10.927], [6.826, 3.585, 11.102], [3.897, 2.404, 23.244], [9.64, 7.536, 16.232], [2.608, 4.157, 23.614], [5.442, 7.712, 18.295], [1.232, 4.156, 22.144], [0.11, 9.406, 21.848], [7.889, 5.899, 21.654], [7.884, 9.401, 21.653], [1.687, 4.253, 14.787], [3.894, 9.404, 23.245], [4.331, 2.84, 18.878], [5.363, 5.905, 21.846], [5.048, 7.654, 23.665], [6.796, 4.106, 19.965], [2.636, 9.404, 21.662], [5.514, 4.294, 18.179], [6.688, 6.026, 18.011], [10.334, 1.055, 18.605], [6.591, 0.64, 20.039], [7.854, 7.653, 23.606], [2.988, 6.742, 14.592], [1.658, 4.199, 19.97], [1.231, 7.657, 22.146], [3.52, 10.142, 14.601], [2.603, 0.654, 23.616], [2.301, 9.196, 19.075], [9.101, 7.938, 19.335], [3.9, 5.904, 23.242], [9.326, 0.573, 20.201], [6.483, 4.156, 22.139], [8.699, 10.078, 15.524], [10.294, 7.657, 23.669], [5.05, 4.155, 23.667], [2.606, 7.657, 23.618], [6.712, 9.162, 17.85], [9.497, 2.868, 18.77], [9.142, 9.404, 23.237], [2.64, 5.908, 21.661], [0.112, 2.406, 21.848], [5.358, 9.406, 21.849], [4.206, 5.859, 18.831], [9.144, 2.405, 23.238], [2.946, 8.273, 15.824], [6.007, 3.435, 14.516], [5.046, 0.656, 23.669], [2.602, 2.479, 19.581], [7.852, 0.657, 23.602], [10.293, 0.655, 23.666], [8.81, 3.866, 17.031], [3.266, 10.172, 17.106], [7.855, 4.158, 23.615], [1.466, 7.615, 19.992], [6.476, 0.656, 22.137], [7.886, 2.413, 21.654], [7.931, 9.55, 19.52], [0.115, 5.907, 21.853], [10.297, 4.154, 23.668], [1.609, 0.584, 19.869], [1.229, 0.656, 22.144], [9.144, 5.903, 23.24], [2.205, 7.636, 17.577], [7.829, 3.92, 15.233], [6.478, 7.656, 22.136], [6.648, 7.705, 20.025], [2.285, 5.971, 19.135], [4.096, 8.715, 19.337], [1.054, 9.148, 14.837], [2.638, 2.402, 21.662], [8.132, 6.255, 19.486], [5.36, 2.406, 21.848], [7.723, 2.213, 19.568], [9.279, 5.388, 18.1], [1.136, 5.544, 11.574], [7.053, 0.131, 16.631], [1.543, 2.13, 17.923], [9.466, 6.374, 13.514], [1.844, 10.128, 13.151], [7.936, 5.193, 13.612], [4.712, 6.005, 15.274], [5.444, 0.989, 15.74], [2.079, 4.7, 17.395], [0.372, 9.802, 17.575], [10.124, 9.146, 16.003], [4.841, 0.219, 13.151], [1.716, 3.344, 16.276], [10.434, 2.956, 16.184], [2.246, 5.399, 13.319], [5.874, 5.249, 13.958], [4.782, 7.665, 16.336], [5.003, 4.202, 16.184], [2.963, 2.021, 15.74], [7.089, 3.003, 17.696]]}, "structure_after_r2SCAN": {"cell_angstrom": [10.5, 10.5, 29.0], "elements": "O O O O O O O O Si O Si O O O Si O Si O O Si O Si O O Si Si Si O O O Si O O O Si O Si O O O Si O O O O O O O O Si Si Si Si O Si O O O O Si O O Si O Si O Si O O O Si Si Hf O O Hf Hf O O O O Hf O O O O O Hf O Hf O O O O Hf O O Hf O Hf O Hf O O O O O O Hf O O O O Hf Hf Hf O Hf O O Hf O O O Hf O Hf O O O Hf Hf O O Hf O Hf O O O Hf O Hf O O Mg O O Mg Mg Mg O O O W Mg W O Mg O O O O O", "tags": "00101010110110110010100000011110010101010110100010100010111100111010101121212222121221211112112121121212221122221211212211212212212211211112121111111111111111111111", "positions_angstrom": [[5.346, 7.885, 5.65], [6.791, 5.822, 6.05], [7.857, 10.189, 10.512], [0.037, 2.566, 6.866], [7.437, 7.094, 12.165], [3.437, 4.273, 8.285], [7.384, 3.635, 12.49], [1.665, 0.792, 5.898], [3.526, 8.566, 11.367], [6.938, 2.188, 10.203], [1.586, 2.216, 6.66], [7.33, 4.836, 10.097], [0.652, 0.633, 12.036], [2.336, 8.826, 7.396], [7.958, 1.056, 9.607], [10.341, 3.184, 11.836], [7.77, 0.373, 6.498], [4.191, 5.452, 6.026], [5.214, 4.03, 11.157], [1.474, 7.513, 7.872], [4.951, 2.074, 12.877], [8.383, 5.905, 6.32], [7.542, 0.557, 8.094], [5.347, 9.317, 7.846], [9.937, 8.491, 6.11], [5.214, 8.133, 8.961], [2.143, 9.734, 6.035], [1.576, 3.516, 9.818], [4.718, 7.719, 12.154], [3.832, 8.363, 9.795], [9.984, 1.59, 11.621], [5.153, 6.782, 8.045], [8.458, 3.424, 8.185], [2.957, 3.725, 12.463], [2.932, 2.97, 9.1], [3.489, 10.036, 11.941], [5.375, 6.476, 6.448], [6.499, 9.578, 12.515], [8.534, 5.994, 7.945], [2.015, 7.991, 11.772], [9.028, 3.075, 6.687], [8.624, 1.123, 12.523], [9.912, 4.903, 9.836], [8.937, 9.77, 6.199], [9.971, 7.503, 10.996], [9.098, 7.178, 5.573], [3.725, 9.862, 5.594], [1.899, 6.135, 7.093], [9.479, 1.531, 10.027], [8.52, 4.809, 9.055], [6.234, 8.079, 11.727], [2.922, 4.879, 6.854], [5.168, 9.394, 6.218], [10.449, 7.977, 7.564], [8.039, 10.181, 12.121], [0.84, 8.941, 5.331], [6.34, 8.105, 10.108], [7.984, 0.348, 17.766], [9.018, 9.036, 12.729], [0.508, 4.178, 10.758], [6.382, 10.398, 5.784], [2.355, 1.893, 8.046], [9.057, 7.454, 12.347], [3.753, 2.244, 10.28], [4.114, 2.974, 11.73], [8.192, 1.866, 5.99], [3.44, 0.266, 15.8], [2.261, 3.598, 6.062], [1.546, 7.104, 9.412], [8.988, 4.465, 5.835], [0.998, 7.036, 10.895], [6.757, 3.612, 11.015], [3.484, 2.058, 22.99], [9.115, 7.285, 16.018], [2.195, 3.811, 23.36], [5.083, 7.392, 18.073], [0.819, 3.81, 21.891], [-0.303, 9.06, 21.594], [7.476, 5.553, 21.4], [7.471, 9.055, 21.399], [1.153, 3.781, 14.537], [3.481, 9.058, 22.991], [3.948, 2.54, 18.54], [4.95, 5.559, 21.593], [4.635, 7.308, 23.412], [6.352, 3.755, 19.706], [2.223, 9.058, 21.408], [5.155, 4.006, 17.907], [6.362, 5.723, 17.78], [9.941, 0.756, 18.381], [6.179, 0.3, 19.785], [7.441, 7.307, 23.352], [2.654, 6.43, 14.44], [1.306, 3.846, 19.702], [0.818, 7.311, 21.892], [3.079, 9.801, 14.492], [2.19, 0.308, 23.362], [1.937, 8.863, 18.924], [8.742, 7.631, 19.147], [3.487, 5.558, 22.988], [8.939, 0.215, 19.963], [6.07, 3.81, 21.886], [8.294, 9.851, 15.252], [9.882, 7.311, 23.416], [4.637, 3.809, 23.413], [2.193, 7.311, 23.364], [6.361, 8.831, 17.614], [9.106, 2.557, 18.64], [8.73, 9.058, 22.983], [2.227, 5.562, 21.407], [-0.301, 2.06, 21.594], [4.946, 9.06, 21.596], [3.816, 5.534, 18.523], [8.731, 2.059, 22.984], [2.51, 7.959, 15.65], [5.943, 3.491, 14.268], [4.633, 0.309, 23.415], [2.266, 2.137, 19.345], [7.44, 0.311, 23.348], [9.88, 0.309, 23.412], [8.515, 3.599, 16.902], [2.843, 9.859, 17.004], [7.442, 3.812, 23.361], [1.074, 7.251, 19.76], [6.063, 0.31, 21.883], [7.473, 2.067, 21.4], [7.557, 9.229, 19.287], [-0.298, 5.561, 21.599], [9.884, 3.808, 23.414], [1.214, 0.252, 19.643], [0.816, 0.31, 21.89], [8.731, 5.557, 22.986], [1.781, 7.305, 17.375], [7.72, 3.915, 15.077], [6.065, 7.31, 21.882], [6.269, 7.382, 19.788], [1.89, 5.631, 18.868], [3.722, 8.348, 19.137], [0.661, 8.813, 14.635], [2.225, 2.056, 21.408], [7.786, 5.959, 19.276], [4.947, 2.06, 21.595], [7.301, 1.881, 19.312], [9.031, 5.09, 17.99], [1.153, 5.525, 11.518], [6.684, -0.196, 16.412], [1.186, 1.789, 17.722], [9.524, 6.336, 13.346], [1.673, 9.895, 13.001], [7.923, 5.245, 13.541], [4.465, 5.873, 15.023], [5.043, 0.49, 15.498], [1.668, 4.351, 17.103], [-0.079, 9.512, 17.31], [9.688, 8.865, 15.747], [4.735, 0.147, 13.34], [1.298, 2.943, 16.067], [10.018, 2.486, 16.066], [1.913, 5.053, 13.319], [5.838, 5.326, 13.805], [4.387, 7.456, 16.142], [4.775, 4.038, 15.868], [2.643, 1.697, 15.582], [6.751, 2.733, 17.411]]}, "run_times": ["melt and quench of 2 cells with the learned potential PET-MAD, 64 runs (164 atoms): 1,999 to 5,488 s each on 4 vCPUs (AMD EPYC, Intel Xeon).", "r²SCAN relaxation, 128 runs (164 atoms): 104 to 896 s each on 16 vCPUs (AMD EPYC, Intel Xeon).", "HSE06 single point, 4 runs (164 atoms): 408 to 715 s each on 16 vCPUs (AMD EPYC, Intel Xeon)."]}